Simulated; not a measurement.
{"formula": "CsTlTe", "space_group": "C2/m", "property": "spin–orbit splittings at the band edges", "method": {"name": "r²SCAN with spin–orbit coupling", "program": "dft", "known_error": "In our tests on 11 semiconductors with no atom heavier than tellurium, r²SCAN's split-off energies were typically 5% under the measured ones (in Carrier and Wei, arXiv:cond-mat/0403409), while its gaps are usually too narrow, and its spin splittings have had only one test against measurement (Sakano et al., arXiv:1205.3005)."}, "notes": ["The bands, and so the gap, were made self-consistent with spin–orbit coupling, with no atom moved.", "The crystal has an inversion, which with time reversal keeps every level twofold, so no band's spins are split.", "Coordinates of k are in the reciprocal axes of the conventional cell.", "The remaining notes are on the crystal's structure and ground state.", "The gap in r²SCAN+rVV10 is typically 20 to 30% too narrow, by our tests.", "With spin–orbit coupling a gap in r²SCAN+rVV10 is usually too narrow, so it needn't be nearer the real one than the gap without."], "structure": {"cell": {"a": 13.519, "b": 5.003, "c": 8.561, "beta": 106.78}, "sites": [["Cs", "4i", 0.1056, 0, 0.2939], ["Tl", "4i", 0.3786, 0, 0.0756], ["Te", "4i", 0.1924, 0, 0.7534]], "relaxed_in": "r²SCAN+rVV10", "starting_structure": "a calculated one, made by putting other elements into a structure from the Materials Project or the Crystallography Open Database and relaxing it with the learned potential PET-OMat"}, "values": {"r²SCAN_gap_without_the_coupling_eV": 1.51, "r²SCAN_gap_with_the_coupling_eV": 1.33, "valence_top_at": "near k = (0, 0.19, 0.02)", "conduction_bottom_at": "near k = (0.87, 0, 0.21)", "valence_spin_splitting_meV": 0, "valence_spin_splitting_coefficient_α_eV_Å": 0, "conduction_spin_splitting_meV": 0, "conduction_spin_splitting_coefficient_α_eV_Å": 0}, "ground_state": {"method": "r²SCAN+rVV10", "program": "dft", "energy_above_hull_meV_per_atom": 52, "magnetic_order": "none"}, "notes_on_the_results": {"notes": ["Without the coupling, neither edge is a threefold level that lies clear of the other bands, so no split-off energy is given.", "The remaining notes are on the crystal's structure and ground state.", "The crystal lies 52 meV per atom above another structure of this formula, one from our own calculations in space group C2/m too but 13% smaller in volume."]}, "run_times": {"this_property": ["r²SCAN single point, 2 runs (6 atoms): 4 s (36 k-points) and 20 s (160 k-points) on 4 vCPUs (AMD EPYC).", "r²SCAN single point with band energies, 4 runs (6 atoms, 36 k-points): from 4 s (bands at 11 k-points) to 13 s (bands at 32 k-points) on 4 vCPUs (AMD EPYC), summing to 31 s.", "r²SCAN+SOC single point with band energies (6 atoms, 36 k-points, with a search for the band edges over many further k-points): 15 s on 16 vCPUs (AMD EPYC).", "Together these used 7.7 vCPU-minutes."]}}